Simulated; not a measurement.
{"formula": "La2Ti2O7", "space_group": "Fd-3m", "property": "elastic stiffness", "method": {"name": "r²SCAN, from the stresses under strains of about 1% with the atoms relaxed, at 0 K", "program": "dft", "known_error": "In our tests of r²SCAN on semiconductors and insulators without moments, the bulk modulus was typically 6% from the measured one (167 crystals), and the shear modulus 4%, mostly too high (57)."}, "notes": ["The constants are the independent ones, in Voigt's notation.", "The first three moduli are a polycrystal's, as Hill's means of Reuss's and Voigt's bounds, and they give the sound speeds and the Debye temperature. The hydrostatic bulk modulus is a single crystal's, in the limit of zero pressure. The minimum conductivity is Cahill's estimate of what vibrations alone would carry in the same solid fully disordered, at high temperature, and isn't the crystal's.", "An elastically stable crystal can still have unstable vibrations.", "The remaining notes are on the crystal's structure and ground state.", "In a wide-gap oxide of Ti, V, Nb, Ta, Mo or W, the gap in r²SCAN is typically 0 to 15% below the measured edge of absorption, by our tests."], "caution": "The crystal's structure or ground state is in some doubt; see the notes after the results.", "values": {"bulk_modulus_GPa": 189, "shear_modulus_GPa": 94.4, "young_modulus_GPa": 243, "poisson_ratio": 0.29, "elastically_stable": true, "elastic_constants_GPa": {"C11": 303, "C12": 132, "C44": 101}, "density_g_per_cm3": 5.69, "hydrostatic_bulk_modulus_GPa": 189, "bulk_modulus_bounds_GPa": [189, 189], "shear_modulus_bounds_GPa": [94.1, 94.7], "universal_anisotropy_index": 0.03, "bulk_over_shear_modulus": 2.0, "young_moduli_along_x_y_z_GPa": [224, 224, 224], "linear_compressibilities_along_x_y_z_per_TPa": [1.76, 1.76, 1.76], "longitudinal_sound_speed_km_per_s": 7.44, "transverse_sound_speed_km_per_s": 4.07, "mean_sound_speed_km_per_s": 4.54, "debye_temperature_K": 577, "minimum_lattice_thermal_conductivity_W_per_m_K": 1.6}, "measured": ["Measured on La2Ti2O7 (P21): density 5.6 g/cm³."], "structure": {"origin_choice": 2, "cell": {"a": 10.428}, "sites": [["La", "16c", 0, 0, 0], ["Ti", "16d", 0.5, 0.5, 0.5], ["O", "8a", 0.125, 0.125, 0.125], ["O", "48f", 0.428, 0.125, 0.125]], "relaxed_in": "r²SCAN", "starting_structure": "a calculated one from the Open Quantum Materials Database"}, "ground_state": {"method": "r²SCAN", "program": "dft", "energy_above_hull_meV_per_atom": 62, "magnetic_order": "none"}, "notes_on_the_results": {"notes": ["The remaining notes are on the crystal's structure and ground state.", "The crystal lies 62 meV per atom above another structure of this formula, a measured one (COD 1001022) in space group P2_1."]}, "run_times": {"this_property": ["r²SCAN relaxation in a fixed cell for the elastic constants, 2 runs (22 atoms, 4×4×4 k-mesh, 3 steps): 10 to 16 s each on 16 vCPUs (AMD EPYC).", "r²SCAN relaxation in a fixed cell for the elastic constants (22 atoms, 4×4×4 k-mesh, 1 step): 14 s on 4 vCPUs (AMD EPYC).", "Together these used 7.9 vCPU-minutes."]}}